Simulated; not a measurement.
{"series": "on several surfaces: ZrCp(NMe₂)₃ dissociates at its bond to NMe₂", "what_changes": "the surface", "about": "These values are gathered from the members' own records, and the series may have further members that aren't given here. A pair of members is compared in the methods that have both. The methods disagree on it if two put it in opposite orders, each by more than any stated margin, and it's otherwise too close to tell if one is within that margin. Signs are counted likewise. A percentage is null where the mean size is within the margin. Agreement between methods doesn't show that they're right.", "quantities": [{"quantity": "the barrier from the lowest earlier minimum on the surface to the saddle, in eV", "methods_and_checks": [{"for": ["bare Ge(100), with buckled dimers (p(2×2))", "bare monoclinic HfO₂(-111)", "bare wurtzite ZnO(10-10)"], "about": "Plane-wave PAW DFT on slabs in the DFT code, with no zero-point terms. A learned potential proposed the structures, r²SCAN+rVV10 converged them, and any other method is a single point on those. This sort of step missed our check against measurements. Against 2 measured activation energies of water's and methanol's sticking on Si(001), with zero-point terms added, r²SCAN+rVV10 was off by 0.45 eV on average (123% of their mean size), and too low in each. On the same structures the error was 0.27 eV (74%) in HSE06-D3(BJ), 0.33 eV (92%) in rev-vdW-DF2, 0.15 eV (40%) in RPBE. An apparent activation energy of sticking is only a rough measure of the saddle's energy from the gas. No precursor was checked. RPBE has no dispersion term, so can put a state that dispersion binds, as it does a large adsorbed molecule, far too high. The methods' agreement is therefore also counted without it."}, {"for": ["bare TiN(100)"], "about": "Plane-wave PAW DFT on slabs in the DFT code, with no zero-point terms. A learned potential proposed the structures, r²SCAN+rVV10 converged them, and any other method is a single point on those. This sort of step missed our check against measurements. Against 10 barriers from the gas to the dissociation of H₂, CH₄ and NH₃ on elemental metals, derived from experiments, r²SCAN+rVV10 was off by 0.34 eV on average (55% of their mean size), and too low in 9. Of 24 differences over 0.3 eV between those cases, r²SCAN+rVV10 had the right sign in 24, and was off by 0.26 eV (35%) on average. Most of the references are for a rigid face, where ours relaxes. That of H₂ on Ru is on the way in from the gas, where ours is a later saddle. No precursor was checked. RPBE has no dispersion term, so can put a state that dispersion binds, as it does a large adsorbed molecule, far too high. The methods' agreement is therefore also counted without it."}], "members": [{"member": "bare Ge(100), with buckled dimers (p(2×2))", "note": "Its own record lists a doubt. Its path starts with one bond already parted, for which no saddle was located.", "r²SCAN+rVV10": 0.04, "HSE06-D3(BJ)": 0.01, "rev-vdW-DF2": 0.04, "RPBE": -0.05}, {"member": "bare TiN(100)", "note": "Its own record lists a doubt. The program warned of one of its states in rev-vdW-DF2 and RPBE.", "r²SCAN+rVV10": 0.81, "rev-vdW-DF2": 0.81, "RPBE": 0.85}, {"member": "bare monoclinic HfO₂(-111)", "note": "Its own record lists a doubt. ", "rev-vdW-DF2": 0.3, "RPBE": 0.41, "ωB97M-V": 0.22}, {"member": "bare wurtzite ZnO(10-10)", "note": "Only a later part of the step has a saddle."}]}, {"quantity": "the largest rise on the whole way from the reactants to the products, any desorption included, in eV", "methods_and_checks": [{"for": ["bare Ge(100), with buckled dimers (p(2×2))", "bare monoclinic HfO₂(-111)", "bare wurtzite ZnO(10-10)"], "about": "Plane-wave PAW DFT on slabs in the DFT code, with no zero-point terms. A learned potential proposed the structures, r²SCAN+rVV10 converged them, and any other method is a single point on those. This sort of step missed our check against measurements. Against 2 measured activation energies of water's and methanol's sticking on Si(001), with zero-point terms added, r²SCAN+rVV10 was off by 0.45 eV on average (123% of their mean size), and too low in each. On the same structures the error was 0.27 eV (74%) in HSE06-D3(BJ), 0.33 eV (92%) in rev-vdW-DF2, 0.15 eV (40%) in RPBE. An apparent activation energy of sticking is only a rough measure of the saddle's energy from the gas. No precursor was checked. RPBE has no dispersion term, so can put a state that dispersion binds, as it does a large adsorbed molecule, far too high. The methods' agreement is therefore also counted without it."}, {"for": ["bare TiN(100)"], "about": "Plane-wave PAW DFT on slabs in the DFT code, with no zero-point terms. A learned potential proposed the structures, r²SCAN+rVV10 converged them, and any other method is a single point on those. This sort of step missed our check against measurements. Against 10 barriers from the gas to the dissociation of H₂, CH₄ and NH₃ on elemental metals, derived from experiments, r²SCAN+rVV10 was off by 0.34 eV on average (55% of their mean size), and too low in 9. Of 24 differences over 0.3 eV between those cases, r²SCAN+rVV10 had the right sign in 24, and was off by 0.26 eV (35%) on average. Most of the references are for a rigid face, where ours relaxes. That of H₂ on Ru is on the way in from the gas, where ours is a later saddle. No precursor was checked. RPBE has no dispersion term, so can put a state that dispersion binds, as it does a large adsorbed molecule, far too high. The methods' agreement is therefore also counted without it."}], "members": [{"member": "bare Ge(100), with buckled dimers (p(2×2))", "note": "Its own record lists a doubt. Its path starts with one bond already parted, for which no saddle was located.", "r²SCAN+rVV10": 0.04, "HSE06-D3(BJ)": 0.01, "rev-vdW-DF2": 0.04, "RPBE": 0.45}, {"member": "bare TiN(100)", "note": "Its own record lists a doubt. The program warned of one of its states in rev-vdW-DF2 and RPBE.", "r²SCAN+rVV10": 0.81, "rev-vdW-DF2": 0.81, "RPBE": 2.29}, {"member": "bare monoclinic HfO₂(-111)", "note": "Its own record lists a doubt. ", "rev-vdW-DF2": 0.3, "RPBE": 1.68, "ωB97M-V": 0.22}, {"member": "bare wurtzite ZnO(10-10)", "note": "Only a later part of the step has a saddle."}]}, {"quantity": "the saddle's energy from the gas, in eV", "methods_and_checks": [{"for": ["bare Ge(100), with buckled dimers (p(2×2))", "bare monoclinic HfO₂(-111)", "bare wurtzite ZnO(10-10)"], "about": "Plane-wave PAW DFT on slabs in the DFT code, with no zero-point terms. A learned potential proposed the structures, r²SCAN+rVV10 converged them, and any other method is a single point on those. This sort of step missed our check against measurements. Against 2 measured activation energies of water's and methanol's sticking on Si(001), with zero-point terms added, r²SCAN+rVV10 was off by 0.45 eV on average (123% of their mean size), and too low in each. On the same structures the error was 0.27 eV (74%) in HSE06-D3(BJ), 0.33 eV (92%) in rev-vdW-DF2, 0.15 eV (40%) in RPBE. An apparent activation energy of sticking is only a rough measure of the saddle's energy from the gas. No precursor was checked. RPBE has no dispersion term, so can put a state that dispersion binds, as it does a large adsorbed molecule, far too high. The methods' agreement is therefore also counted without it."}, {"for": ["bare TiN(100)"], "about": "Plane-wave PAW DFT on slabs in the DFT code, with no zero-point terms. A learned potential proposed the structures, r²SCAN+rVV10 converged them, and any other method is a single point on those. This sort of step missed our check against measurements. Against 10 barriers from the gas to the dissociation of H₂, CH₄ and NH₃ on elemental metals, derived from experiments, r²SCAN+rVV10 was off by 0.34 eV on average (55% of their mean size), and too low in 9. Of 24 differences over 0.3 eV between those cases, r²SCAN+rVV10 had the right sign in 24, and was off by 0.26 eV (35%) on average. Most of the references are for a rigid face, where ours relaxes. That of H₂ on Ru is on the way in from the gas, where ours is a later saddle. No precursor was checked. RPBE has no dispersion term, so can put a state that dispersion binds, as it does a large adsorbed molecule, far too high. The methods' agreement is therefore also counted without it."}], "members": [{"member": "bare Ge(100), with buckled dimers (p(2×2))", "note": "Its own record lists a doubt. Its path starts with one bond already parted, for which no saddle was located.", "r²SCAN+rVV10": -1.86, "HSE06-D3(BJ)": -2.02, "rev-vdW-DF2": -1.38, "RPBE": 0.4}, {"member": "bare TiN(100)", "note": "Its own record lists a doubt. The program warned of one of its states in rev-vdW-DF2 and RPBE.", "r²SCAN+rVV10": -1.64, "rev-vdW-DF2": -1.13, "RPBE": 2.29}, {"member": "bare monoclinic HfO₂(-111)", "note": "Its own record lists a doubt. ", "r²SCAN+rVV10": -2.65, "HSE06-D3(BJ)": -2.8, "rev-vdW-DF2": -1.88, "RPBE": 1.68, "ωB97M-V": -2.94}, {"member": "bare wurtzite ZnO(10-10)", "note": "Only a later part of the step has a saddle."}], "agreement": {"margin": 0.03, "all methods but RPBE": {"on_each_member's_sign": {"agree": 3, "disagree": 0}, "on_each_pair's_order": {"agree": 3, "disagree": 0}}, "all methods": {"on_each_member's_sign": {"agree": 0, "disagree": 3}, "on_each_pair's_order": {"agree": 2, "disagree": 1}}, "rev-vdW-DF2 against r²SCAN+rVV10": {"on_each_member's_sign": {"agree": 3, "disagree": 0}, "on_each_pair's_order": {"agree": 3, "disagree": 0}, "mean_difference": 0.587, "mean_absolute_difference_as_percent_of_the_mean_size": 28.6, "mean_absolute_difference_in_changes_between_members_as_percent_of_their_mean_size": 28.7}, "HSE06-D3(BJ) against r²SCAN+rVV10": {"on_each_member's_sign": {"agree": 2, "disagree": 0}, "on_each_pair's_order": {"agree": 1, "disagree": 0}, "mean_difference": -0.155, "mean_absolute_difference_as_percent_of_the_mean_size": 6.9, "mean_absolute_difference_in_changes_between_members_as_percent_of_their_mean_size": 1.3}, "RPBE against r²SCAN+rVV10": {"on_each_member's_sign": {"agree": 0, "disagree": 3}, "on_each_pair's_order": {"agree": 2, "disagree": 1}, "mean_difference": 3.51, "mean_absolute_difference_as_percent_of_the_mean_size": 171.1, "mean_absolute_difference_in_changes_between_members_as_percent_of_their_mean_size": 205.0}}}, {"quantity": "the reaction energy, in eV", "methods_and_checks": [{"for": ["bare Ge(100), with buckled dimers (p(2×2))", "bare monoclinic HfO₂(-111)", "bare wurtzite ZnO(10-10)"], "about": "Plane-wave PAW DFT on slabs in the DFT code, with no zero-point terms. A learned potential proposed the structures, r²SCAN+rVV10 converged them, and any other method is a single point on those. This sort of step missed our check against measurements. Against 2 measured activation energies of water's and methanol's sticking on Si(001), with zero-point terms added, r²SCAN+rVV10 was off by 0.45 eV on average (123% of their mean size), and too low in each. On the same structures the error was 0.27 eV (74%) in HSE06-D3(BJ), 0.33 eV (92%) in rev-vdW-DF2, 0.15 eV (40%) in RPBE. An apparent activation energy of sticking is only a rough measure of the saddle's energy from the gas. No precursor was checked. RPBE has no dispersion term, so can put a state that dispersion binds, as it does a large adsorbed molecule, far too high. The methods' agreement is therefore also counted without it."}, {"for": ["bare TiN(100)"], "about": "Plane-wave PAW DFT on slabs in the DFT code, with no zero-point terms. A learned potential proposed the structures, r²SCAN+rVV10 converged them, and any other method is a single point on those. This sort of step missed our check against measurements. Against 10 barriers from the gas to the dissociation of H₂, CH₄ and NH₃ on elemental metals, derived from experiments, r²SCAN+rVV10 was off by 0.34 eV on average (55% of their mean size), and too low in 9. Of 24 differences over 0.3 eV between those cases, r²SCAN+rVV10 had the right sign in 24, and was off by 0.26 eV (35%) on average. Most of the references are for a rigid face, where ours relaxes. That of H₂ on Ru is on the way in from the gas, where ours is a later saddle. No precursor was checked. RPBE has no dispersion term, so can put a state that dispersion binds, as it does a large adsorbed molecule, far too high. The methods' agreement is therefore also counted without it."}], "members": [{"member": "bare Ge(100), with buckled dimers (p(2×2))", "note": "Its own record lists a doubt.", "r²SCAN+rVV10": -2.87, "HSE06-D3(BJ)": -3.09, "rev-vdW-DF2": -2.15, "RPBE": 0.12}, {"member": "bare TiN(100)", "note": "Its own record lists a doubt. The program warned of one of its states in rev-vdW-DF2 and RPBE.", "r²SCAN+rVV10": -2.97, "rev-vdW-DF2": -2.47, "RPBE": 0.85}, {"member": "bare monoclinic HfO₂(-111)", "note": "Its own record lists a doubt. ", "r²SCAN+rVV10": -3.69, "HSE06-D3(BJ)": -3.97, "rev-vdW-DF2": -2.92, "RPBE": 0.63, "ωB97M-V": -4.06}, {"member": "bare wurtzite ZnO(10-10)", "note": "Its own record lists a doubt. A deeper minimum, in which a bond had already parted, isn't counted. Its path starts with a bond already parted, so its barrier may be only a later part's.", "r²SCAN+rVV10": -4.12, "HSE06-D3(BJ)": -4.09, "rev-vdW-DF2": -3.54, "RPBE": -0.81}], "agreement": {"margin": 0.03, "all methods but RPBE": {"on_each_member's_sign": {"agree": 4, "disagree": 0}, "on_each_pair's_order": {"agree": 6, "disagree": 0}}, "all methods": {"on_each_member's_sign": {"agree": 1, "disagree": 3}, "on_each_pair's_order": {"agree": 4, "disagree": 2}}, "rev-vdW-DF2 against r²SCAN+rVV10": {"on_each_member's_sign": {"agree": 4, "disagree": 0}, "on_each_pair's_order": {"agree": 6, "disagree": 0}, "mean_difference": 0.643, "mean_absolute_difference_as_percent_of_the_mean_size": 18.8, "mean_absolute_difference_in_changes_between_members_as_percent_of_their_mean_size": 21.3}, "HSE06-D3(BJ) against r²SCAN+rVV10": {"on_each_member's_sign": {"agree": 3, "disagree": 0}, "on_each_pair's_order": {"agree": 3, "disagree": 0}, "mean_difference": -0.157, "mean_absolute_difference_as_percent_of_the_mean_size": 5.0, "mean_absolute_difference_in_changes_between_members_as_percent_of_their_mean_size": 24.8}, "RPBE against r²SCAN+rVV10": {"on_each_member's_sign": {"agree": 1, "disagree": 3}, "on_each_pair's_order": {"agree": 4, "disagree": 2}, "mean_difference": 3.61, "mean_absolute_difference_as_percent_of_the_mean_size": 105.8, "mean_absolute_difference_in_changes_between_members_as_percent_of_their_mean_size": 100.7}}}, {"quantity": "the adsorption energy, in eV", "methods_and_checks": [{"for": ["bare TiN(100)"], "about": "Plane-wave PAW DFT on slabs in the DFT code, with no zero-point terms. A learned potential proposed the structures, r²SCAN+rVV10 converged them, and any other method is a single point on those. This sort of step missed our check against measurements. Against 10 barriers from the gas to the dissociation of H₂, CH₄ and NH₃ on elemental metals, derived from experiments, r²SCAN+rVV10 was off by 0.34 eV on average (55% of their mean size), and too low in 9. Of 24 differences over 0.3 eV between those cases, r²SCAN+rVV10 had the right sign in 24, and was off by 0.26 eV (35%) on average. Most of the references are for a rigid face, where ours relaxes. That of H₂ on Ru is on the way in from the gas, where ours is a later saddle. No precursor was checked. RPBE has no dispersion term, so can put a state that dispersion binds, as it does a large adsorbed molecule, far too high. The methods' agreement is therefore also counted without it."}, {"for": ["bare monoclinic HfO₂(-111)", "bare wurtzite ZnO(10-10)"], "about": "Plane-wave PAW DFT on slabs in the DFT code, with no zero-point terms. A learned potential proposed the structures, r²SCAN+rVV10 converged them, and any other method is a single point on those. This sort of step missed our check against measurements. Against 2 measured activation energies of water's and methanol's sticking on Si(001), with zero-point terms added, r²SCAN+rVV10 was off by 0.45 eV on average (123% of their mean size), and too low in each. On the same structures the error was 0.27 eV (74%) in HSE06-D3(BJ), 0.33 eV (92%) in rev-vdW-DF2, 0.15 eV (40%) in RPBE. An apparent activation energy of sticking is only a rough measure of the saddle's energy from the gas. No precursor was checked. RPBE has no dispersion term, so can put a state that dispersion binds, as it does a large adsorbed molecule, far too high. The methods' agreement is therefore also counted without it."}], "members": [{"member": "bare TiN(100)", "note": "Its own record lists a doubt. The program warned of one of its states in rev-vdW-DF2 and RPBE.", "r²SCAN+rVV10": -2.45, "rev-vdW-DF2": -1.95, "RPBE": 1.44}, {"member": "bare monoclinic HfO₂(-111)", "note": "Its own record lists a doubt. ", "r²SCAN+rVV10": -2.91, "HSE06-D3(BJ)": -3.05, "rev-vdW-DF2": -2.19, "RPBE": 1.27, "ωB97M-V": -3.16}, {"member": "bare wurtzite ZnO(10-10)", "note": "Its own record lists a doubt. Its path starts with one bond already parted, for which no saddle was located. A deeper minimum, in which a bond had already parted, isn't counted. Its path starts with a bond already parted, so its barrier may be only a later part's.", "r²SCAN+rVV10": -3.15, "HSE06-D3(BJ)": -3.16, "rev-vdW-DF2": -2.58, "RPBE": -0.01}], "agreement": {"margin": 0.03, "all methods but RPBE": {"on_each_member's_sign": {"agree": 3, "disagree": 0}, "on_each_pair's_order": {"agree": 3, "disagree": 0}}, "all methods": {"on_each_member's_sign": {"agree": 0, "disagree": 2, "too_close_to_tell": 1}, "on_each_pair's_order": {"agree": 3, "disagree": 0}}, "rev-vdW-DF2 against r²SCAN+rVV10": {"on_each_member's_sign": {"agree": 3, "disagree": 0}, "on_each_pair's_order": {"agree": 3, "disagree": 0}, "mean_difference": 0.597, "mean_absolute_difference_as_percent_of_the_mean_size": 21.0, "mean_absolute_difference_in_changes_between_members_as_percent_of_their_mean_size": 31.4}, "HSE06-D3(BJ) against r²SCAN+rVV10": {"on_each_member's_sign": {"agree": 2, "disagree": 0}, "on_each_pair's_order": {"agree": 1, "disagree": 0}, "mean_difference": -0.075, "mean_absolute_difference_as_percent_of_the_mean_size": 2.5, "mean_absolute_difference_in_changes_between_members_as_percent_of_their_mean_size": 54.2}, "RPBE against r²SCAN+rVV10": {"on_each_member's_sign": {"agree": 0, "disagree": 2, "too_close_to_tell": 1}, "on_each_pair's_order": {"agree": 3, "disagree": 0}, "mean_difference": 3.74, "mean_absolute_difference_as_percent_of_the_mean_size": 131.7, "mean_absolute_difference_in_changes_between_members_as_percent_of_their_mean_size": 148.6}}}]}